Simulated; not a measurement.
{"formula": "BaAl2SnS6", "space_group": "C2/c", "property": "Bader charges", "method": {"name": "r²SCAN+rVV10, with Bader's analysis of the density", "program": "our DFT code", "known_error": "In our tests on over 100 crystals, our DFT code's and VASP's mean charges of an element differed by 0.01 e in the median, and by about 0.3 e at most, in perchlorates, where our DFT code's match a calculation with all the electrons."}, "notes": ["Sites are numbered by element in the order of the structure's list, and are given only where an element's atoms differ by 0.05 e or more.", "A Bader charge is not an oxidation state: in a salt it's usually smaller, and in an alloy it also counts how the atoms share the space.", "Our own script averages the atoms' charges, and gives any maximum of the density on a bond between two like atoms of a non-metal or metalloid to those atoms.", "The values leave out spin–orbit coupling."], "caution": "The crystal's structure or ground state is in some doubt; see the notes after the results.", "values": {"mean_charges_e": {"Ba": 1.51, "Al": 2.35, "Sn": 1.69, "S": -1.32}, "charges_of_unlike_sites_e": {"S1": -1.18, "S2": -1.23, "S3": -1.55}, "mean_basin_volumes_Å3": {"Ba": 25.2, "Al": 5.2, "Sn": 16.0, "S": 30.8}}, "structure": {"cell": {"a": 12.638, "b": 11.273, "c": 6.945, "beta": 107.38}, "sites": [["Ba", "4e", 0, 0.1765, 0.25], ["Al", "8f", 0.2087, 0.0912, 0.7791], ["Sn", "4e", 0, 0.6034, 0.25], ["S", "8f", 0.1034, 0.4162, 0.1323], ["S", "8f", 0.1487, 0.2753, 0.6708], ["S", "8f", 0.1375, 0.0329, 0.0179]], "relaxed_in": "r²SCAN+rVV10", "starting_structure": "a calculated one from the Alexandria database"}, "ground_state": {"method": "r²SCAN+rVV10", "program": "our DFT code", "energy_above_hull_meV_per_atom": 83, "magnetic_order": "none"}, "notes_on_the_results": {"notes": ["The remaining notes are on the crystal's structure and ground state.", "The crystal's relaxation moved far from the starting structure.", "At its size, the gap in r²SCAN+rVV10 is typically 20 to 40% too narrow, by our tests, and can be under half the real one."]}, "run_times": {"this_property": ["Our DFT code, r²SCAN+rVV10 single point with Bader charges (20 atoms, 90 k-points): 18 s on 16 vCPUs (AMD EPYC)."]}}